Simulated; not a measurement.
{"formula": "Na3Mn3CrS8", "space_group": "R-3m", "property": "band gap", "method": {"name": "HSE06, without phonons or spin–orbit coupling", "program": "dft", "known_error": "In our tests HSE06 and r²SCAN disagreed on which magnets are half-metals, as on Co₂MnSi and Co₂FeSi, and we have no test of one spin's gap against measurement."}, "notes": ["HSE06 exaggerates a metal's splitting of the spins, and can make a half-metal of one that really has no such gap, or no moments.", "The calculation keeps the crystal's symmetry, so it could miss a gap that needs orbitals or charges to order, or atoms to pair.", "The remaining notes are on the crystal's structure and ground state.", "Without a U, r²SCAN can turn an insulating sulfide or selenide with moments into a metal, as r²SCAN did GaV₄S₈ in our tests, though most such metals had no gap in HSE06 either.", "r²SCAN can give a metal moments that are too large, or that the real one lacks, and can choose the wrong order."], "structure": {"cell": {"a": 7.051, "c": 19.925}, "sites": [["Na", "9d", 0.5, 0, 0.5], ["Mn", "9e", 0.5, 0, 0], ["Cr", "3a", 0, 0, 0], ["S", "6c", 0, 0, 0.2637], ["S", "18h", 0.1671, 0.8329, 0.0652]], "relaxed_in": "r²SCAN", "starting_structure": "a calculated one from the Alexandria database"}, "values": {"band_gap_eV": 0.0, "gap_of_one_spin_eV": 2.69}, "ground_state": {"method": "r²SCAN", "program": "dft", "energy_above_hull_meV_per_atom": 26, "band_gap_eV": 0.0, "magnetic_order": "ferromagnetic"}, "notes_on_the_results": {"notes": ["It is a half-metal in HSE06: the minority spin has a gap of 2.69 eV, with the Fermi level about 0.9 eV above the gap's lower edge.", "In r²SCAN it is a half-metal too."]}, "run_times": {"this_property": ["HSE06 single point with band energies (15 atoms, 4×4×4 k-mesh, bands at 2 k-points, spin-polarised): 62 s on 16 vCPUs (Intel Xeon).", "HSE06 single point with band energies (15 atoms, 4×4×4 k-mesh, bands at 2 k-points, spin-polarised): 60 s on 32 vCPUs (Intel Xeon).", "PBEsol+U single point, 6 runs (15 atoms, 2×2×2 k-mesh, spin-polarised): 5 to 10 s each on 4 vCPUs, summing to 47 s.", "PBEsol+U search for the lowest filling of the orbitals (15 atoms, 2×2×2 k-mesh, spin-polarised, light settings): 5 s on 4 vCPUs (AMD EPYC).", "Together these used 52 vCPU-minutes."]}}